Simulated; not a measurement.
{"formula": "Er2H2IBr3", "space_group": "P3m1", "property": "refractive index and optical absorption", "method": {"name": "r²SCAN+rVV10 by independent particles, moved to HSE06's gap, without excitons, local fields, phonons or spin–orbit coupling", "program": "our DFT code", "known_error": "We have no test with 4f electrons held in the core, and in our tests on 54 other crystals with direct gaps over 1.2 eV, it missed the refractive index measured below the gap by 3% on average."}, "notes": ["The onsets rest on HSE06's gap, which is too narrow in such halides, and leave out excitons, which lower a real edge and so take back part of that error. In our tests on five, that gap lay from 1.5 eV under the measured edge of absorption to 0.3 above it.", "The remaining notes are on the crystal's structure and ground state.", "Er is calculated as trivalent, with its 4f electrons held in the core, so their moment and levels are left out. Its PAW file is pslibrary's, regenerated with an added f projector that was set by agreement with VASP.", "The gap in r²SCAN+rVV10 is usually too narrow, but the 4f levels that are left out, above all Pr's and Tb's, can really lie inside a wide gap, and make the real one narrower still.", "With spin–orbit coupling a gap in r²SCAN+rVV10 is usually too narrow, so it needn't be nearer the real one than the gap without.", "The ground state's values with spin–orbit coupling are our DFT code's without it, plus the changes that VASP finds in r²SCAN, since our DFT code can't add it with our PAW files that hold 4f electrons in the core."], "caution": "Some of these results are doubtful; see the notes after them.", "structure": {"cell": {"a": 3.808, "c": 14.313}, "sites": [["Er", "1a", 0, 0, 0], ["Er", "1a", 0, 0, 0.4836], ["H", "1b", "1/3", "2/3", 0.4838], ["H", "1c", "2/3", "1/3", 0.9975], ["I", "1b", "1/3", "2/3", 0.8508], ["Br", "1b", "1/3", "2/3", 0.1307], ["Br", "1c", "2/3", "1/3", 0.3524], ["Br", "1c", "2/3", "1/3", 0.6151]], "relaxed_in": "r²SCAN+rVV10", "starting_structure": "a calculated one from the Open Quantum Materials Database"}, "values": {"refractive_index_at_long_wavelengths": 2.16, "electronic_permittivity": 4.66, "refractive_index_at_589_nm": 2.23, "refractive_index_at_589_nm_by_polarisation": {"across c": 2.26, "along c": 2.18}, "birefringence_at_long_wavelengths": 0.059, "birefringence_at_589_nm": 0.073, "abbe_number": 22, "onset_of_direct_absorption_at_1_per_μm_eV": 4.34, "onset_above_band_gap_eV": 0.23, "onset_of_direct_absorption_at_10_per_μm_eV": 4.5, "direct_absorption_at_589_nm_per_μm": 0, "efficiency_of_an_ideal_solar_cell_0.5_μm_thick_by_direct_absorption_percent": 0.0}, "ground_state": {"method": "r²SCAN+rVV10", "program": "our DFT code", "energy_above_hull_meV_per_atom": 7, "magnetic_order_without_4f_moments": "none"}, "notes_on_the_results": {"notes": ["Every transition is moved up by 0.49 eV, which makes the least direct gap 4.11 eV, as in HSE06. That is also its band gap.", "The transition across r²SCAN+rVV10's least direct gap, at Γ, is weak: its Kane energy 2|p|²/m is 0.02 eV, as a mean over polarisations (0.04 across c and 0.00 along c). That is summed over the 2 transitions within about 0.03 eV of the lowest. The first transition at that point whose mean Kane energy is 1 eV or more lies 0.34 eV higher.", "The polarisations' onsets lie close together: their spread, from where one reaches 1 per μm to where all do, is 0.05 eV.", "Up to 11 eV, the mean ε₂, smoothed by 0.1 eV, has peaks of 8.0 at 6.6 eV and 8.5 at 7.3 eV.", "Local fields would lower the index and the absorption most for light polarised perpendicular to its layers. In our tests on four layered semiconductors, that index less the one within the layers was 0.2 to 0.6 too high, so a large birefringence may be half the real one, and a small one many times too small or of the wrong sign. If p, d or f levels of I form a band edge, spin–orbit coupling mixes them, which can brighten a weak or forbidden transition, though not one that parity forbids. The 4f electrons of Er are held in the core, so every transition from or to them is missing, and the real crystal can absorb light below these onsets.", "Spin–orbit coupling, which is left out, narrows the least direct gap by an estimated 0.33 eV, and may move the onsets by as much.", "The remaining notes are on the crystal's structure and ground state.", "The ground state's band edges weren't searched for again with spin–orbit coupling, so its gap with that may be too wide."]}, "run_times": {"this_property": ["Our DFT code, HSE06 single point with band energies (8 atoms, 36 k-points, bands at 2 k-points): 43 s on 16 vCPUs (Intel Xeon).", "Our DFT code, r²SCAN+rVV10 single point with independent-particle optics (8 atoms, 144 k-points, 76 bands, k·p interpolation between the k-points): 31 s on 4 vCPUs (Intel Xeon).", "Our DFT code, r²SCAN+rVV10 single point with independent-particle optics (8 atoms, 144 k-points, 1 k-point for the optics, 28 empty bands): 24 s on 4 vCPUs (Intel Xeon).", "Together these used 15 vCPU-minutes."]}}